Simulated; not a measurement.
{"formula": "Cr3RuN", "space_group": "Pm-3m", "property": "magnetic ordering temperature, exchange couplings and magnons", "method": {"name": "r²SCAN linear response, with a classical Monte Carlo", "program": "The DFT code and UppASD 6.0.2"}, "notes": ["The spins are turned slightly, with all the electrons free to relax, and the energy is mapped on E = −Σ J e·e over pairs of unit vectors, so a positive J favours parallel spins.", "The model leaves out anisotropy, which can hold a collinear order against a small gain.", "The Curie–Weiss temperature is much rougher than an ordering temperature, and can have the wrong sign where couplings compete.", "A coupling's neighbours are the number of such pairs that an atom of its first site has, on average.", "The remaining notes are on the crystal's structure and ground state.", "r²SCAN can give a metal moments that are too large, or that the real one lacks, and can choose the wrong order.", "r²SCAN puts the magnetic metals Cr, Fe and Co too low in energy beside many of their compounds, so this crystal's energy above the hull may be too high."], "caution": "Some of these results are doubtful; see the notes after them.", "structure": {"cell": {"a": 3.892}, "sites": [["Cr", "3c", 0, 0.5, 0.5], ["Ru", "1a", 0, 0, 0], ["N", "1b", 0.5, 0.5, 0.5]], "relaxed_in": "r²SCAN", "starting_structure": "a calculated one from the Alexandria database"}, "values": {"neel_temperature_K": null, "mean_field_temperature_K": null, "curie_weiss_temperature_K": -1510, "model_keeps_the_order": false, "magnon_bandwidth_meV": null, "mean_spins_with_what_they_induce_μB": {"Cr": 2.5}, "chief_couplings": [{"pair": "Cr–Cr", "distance_Å": 2.75, "neighbours": 4, "spins": "parallel", "J_meV": -50.7}, {"pair": "Cr–Cr", "distance_Å": 2.75, "neighbours": 4, "spins": "opposed", "J_meV": -21.8}, {"pair": "Cr–Cr", "distance_Å": 3.89, "neighbours": 2, "spins": "opposed", "J_meV": -30.9}, {"pair": "Cr–Cr", "distance_Å": 3.89, "neighbours": 4, "spins": "opposed", "J_meV": -5.0}, {"pair": "Cr–Cr", "distance_Å": 4.77, "neighbours": 8, "spins": "opposed", "J_meV": -5.7}, {"pair": "Cr–Cr", "distance_Å": 4.77, "neighbours": 4, "spins": "parallel", "J_meV": -3.6}, {"pair": "Cr–Cr", "distance_Å": 4.77, "neighbours": 4, "spins": "parallel", "J_meV": -1.1}, {"pair": "Cr–Cr", "distance_Å": 5.5, "neighbours": 6, "spins": "parallel", "J_meV": 5.8}, {"pair": "Cr–Cr", "distance_Å": 5.5, "neighbours": 6, "spins": "parallel", "J_meV": 1.5}, {"pair": "Cr–Cr", "distance_Å": 6.15, "neighbours": 16, "spins": "half opposed", "J_meV": -1.3}, {"pair": "Cr–Cr", "distance_Å": 7.28, "neighbours": 8, "spins": "parallel", "J_meV": 1.4}, {"pair": "Cr–Cr", "distance_Å": 7.28, "neighbours": 16, "spins": "half opposed", "J_meV": 0.8}, {"pair": "Cr–Cr", "distance_Å": 7.28, "neighbours": 8, "spins": "opposed", "J_meV": 0.3}, {"pair": "Cr–Cr", "distance_Å": 7.78, "neighbours": 2, "spins": "parallel", "J_meV": 3.1}, {"pair": "Cr–Cr", "distance_Å": 7.78, "neighbours": 4, "spins": "parallel", "J_meV": 0.1}]}, "ground_state": {"method": "r²SCAN", "program": "dft", "energy_above_hull_meV_per_atom": 192, "magnetic_order": "antiferromagnetic"}, "notes_on_the_results": {"notes": ["In this calculation it is a metal.", "All of one atom's couplings add up to: Cr +43.4 meV. In such a sum each counts as positive where it favours this order. The model fades them out between 12 and 24 Å, and each sum is of the faded ones, though the chief couplings are given whole. Pairs that the crystal's symmetry relates have different couplings in this order, which no Heisenberg model on a rigid lattice would give. One cause may be that the order strains the cell, so that the pairs' lengths differ from those listed by up to 0.06 Å. The couplings are therefore averaged, and then add up to: Cr +146 meV. In the model, parallel spins lie 268 meV per spin above this order, with the structure held.", "Cooled in UppASD, the model ends in a spiral or canted state, 11 meV per spin below this order. That gain is 12.6% of the cooled state's energy. In that state the Cr–Cr pairs at 2.75 Å that are parallel in this order have a mean cosine of −0.50, and the Cr–Cr pairs at 3.89 Å that are opposed in this order have a mean cosine of +1.00. That is for the averaged couplings. With those that were calculated, a small turn lowers this order's energy markedly, so a canted state or another order may lie lower.", "In a classical Monte Carlo (UppASD) the cooled state orders at 446 K, against 648 K in mean field. Since that state isn't the collinear order that was calculated, neither of its temperatures is given as a value. Couplings from small turns may not hold so far from the calculated order, so they suggest only that turning some spins would lower it.", "The response is on a k-mesh of 729 points, with a smearing of 0.1 eV.", "A metal's distant couplings converge slowly. In our test on 142 metals of up to 16 atoms, by the force theorem, a k-mesh 1.5 times as fine, with the couplings faded out by 36 Å, changed the mean-field temperature by a median 1%. It changed those stiffnesses and magnon speeds that we would give as values by a median 3%, and one in ten by over 14%, and it reversed the order's stability against small turns in 9 of the metals.", "The remaining notes are on the crystal's structure and ground state.", "In its magnetic order, a distortion strains the crystal by up to 1.1%, which is averaged out in the structure that is given."]}, "run_times": {"this_property": ["r²SCAN single point (10 atoms, 5×5×5 k-mesh, spin-polarised, light settings): 8 s on 4 vCPUs (Intel Xeon).", "r²SCAN single point with exchange couplings (10 atoms, 9×9×9 k-mesh, spin-polarised): 49 min on 8 vCPUs (Intel Xeon).", "UppASD, classical Heisenberg Monte Carlo temperature scan with the model's ground state (6 spins and 8,946 couplings per cell, supercells of some thousands of spins): 12 min on 4 vCPUs (AMD EPYC).", "Together these used 7.4 vCPU-hours."]}}